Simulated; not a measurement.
{"material": "amorphous GeO₂", "defect": "interstitial Ti", "method": "These results are calculated by density functional theory, in the hybrid HSE06 unless a key names another functional. The film is modelled by 6 periodic cells, with no surface, which were chosen from 11 for a low energy and a wide gap. First the learned potential PET-MAD-S 1.6 quenched them from the melt at about 60 K/ps, with springs to keep hot anions from pairing. r²SCAN then aged each by keeping whichever of over 100 local disturbances lowered it, and r²SCAN+rVV10 relaxed it to zero stress. Plain r²SCAN then relaxed its atoms once more. Each site is a random hollow of a cell. The film only relaxes about the defect, and isn't melted or annealed with it, so an impurity that was there during growth may be bonded otherwise. The search can move the defect by a bond or more, and to another place at each charge. Our plane-wave PAW DFT code relaxed each charge at fixed volume and spin, first in r²SCAN (500 eV) from distorted starts and from the neighbouring charges' structures, and then in HSE06 (450 eV) from the best of those, at the k-point (¼, ¼, ¼), with Γ too for the band edges. Spin–orbit coupling and zero-point motion are left out. Charged cells have Kumagai and Oba's correction, and vertical levels that of Gake et al., both in our own code, with the film's dielectric constants from perturbation theory in r²SCAN, at Γ in one to three of its cells.", "known_error": "In our tests, mostly on vacancies, H and main-group guests in oxides and nitrides, a site's thermodynamic level in HSE06 moved by 0.05 eV in VASP at the same structures (root mean square), by 0.2 in a cell four times as large, and by 0.2 with 60% more starts, which moved a mean of six sites by 0.1. Most hardly moved, and a few by 1 eV or more. Those starts moved HSE06's vertical levels by 0.4 eV, and formation energies in both HSE06 and r²SCAN by 0.2, apart from two sites in Si₃N₄. Where we compared them, HSE06's gaps of such cells lay from about 1.5 eV under measured ones (SiO₂ and AlN) to about 1 over (Nb₂O₅), so whether a level near an edge is in a real film's gap isn't settled.", "check_against_measurements": "In HSE06, eleven vertical levels in amorphous oxides were 0.9 eV from measured absorption, photoemission and detrapping energies (root mean square), which misses our bar of 0.6, though an absorption also has the attraction that these leave out. The error in a change was 1.2 eV, against 2.1 for predicting none. HSE06's thermodynamic levels in two silicate glasses failed against redox potentials in melts: under 80% of pairs were in order, and changes were worse than predicting none. A melt compensates each charge and these cells don't, and the errors follow the defect's charge, by about 1 eV for each unit.", "warnings": [], "definitions": "A level is the Fermi level at which two relaxed charges are equal in energy, whatever barrier lies between them. A vertical level keeps the atoms of its first charge, and has no attraction between electron and hole. Each method's edges are its own highest filled and lowest empty levels of the same cell with nothing added. They can be tail states, and they and the film's own traps can lie on the miscoordinated atoms that a fast quench leaves. U is the level at which a charge gains an electron less that at which it loses one. It is given only at sites where every carrier is on or beside the defect, and the spin on the Ti changes in both steps with no bond between anions made or broken, so its mean needn't be the difference of the mean levels. A carrier counts as spread if under about half of it lies in a sphere of 15 atoms' volume. So small a cell can't hold a shallow, hydrogen-like state. A state with no unpaired electron is spin-restricted. Each method has its own state of each charge, which is the lowest that it found, except that one with a spread carrier has to be 0.7 eV lower to count, and one with a carrier trapped elsewhere 0.5 eV. Charges that weren't tried can be lower, as the film itself can trap further carriers. A bond is any contact within 0.45 Å of the covalent radii's sum that no third atom bridges at over 80°. Formation energies have the Fermi level at the method's own valence edge, and exchange atoms with ω-Ti. They leave out what the glass itself gained, where undoing the defect shows a gain. If the Ti held all the change, its formal valence would be the charge. An atom's spin or share is that in its Voronoi cell.", "charges_tried": ["+2", "+1", "0"], "charges_left_out_as_too_large_for_the_cell": ["+4", "+3"], "site": "1 of 6", "place_angstrom": [9.43, 3.76, 9.37], "the_host_cells_atoms_by_number_of_bonds_in_r2scan": {"Ge": {"4": 36}, "O": {"2": 72}}, "structure_before_relaxing_made_from_the_r2scan_host": {"lattice_angstrom": [[11.444, -0.068, -0.373], [-0.068, 12.42, 0.459], [-0.373, 0.459, 12.699]], "positions_angstrom": {"Ge1": [3.76, 1.46, 8.54], "Ge2": [0.64, 10.19, 10.14], "Ge3": [9.76, 11.11, 5.65], "Ge4": [7.08, 12.01, 9.67], "Ge5": [5.91, 4.74, 8.58], "Ge6": [6.96, 0.12, 1.42], "Ge7": [3.32, 8.8, 7.38], "Ge8": [0.88, 7.41, 3.14], "Ge9": [10.49, 8.45, 7.55], "Ge10": [5.76, 1.45, 11.22], "Ge11": [6.03, 5.96, 5.7], "Ge12": [4.54, 4.21, 11.34], "Ge13": [0.27, 11.69, 3.42], "Ge14": [8.16, 3.76, 5.12], "Ge15": [1.44, 3.83, 12.11], "Ge16": [4.86, 7.42, 12.42], "Ge17": [2.68, 9.98, 2.54], "Ge18": [5.54, 9.24, 9.69], "Ge19": [11.09, 4.19, 6.23], "Ge20": [-0.17, 1.21, 6.78], "Ge21": [9.24, 10.26, 10.93], "Ge22": [9.39, 7.96, 2.38], "Ge23": [6.57, 2.08, 7.36], "Ge24": [7.41, 10.18, 3.67], "Ge25": [11.04, 1.77, 0.88], "Ge26": [1.26, 6.89, 6.11], "Ge27": [7.54, 7.35, 8.1], "Ge28": [8.21, 2.91, 2.11], "Ge29": [0.89, 6.27, 0.23], "Ge30": [9.81, 11.58, 0.73], "Ge31": [2.2, 9.34, 12.5], "Ge32": [4.9, 8.51, 4.62], "Ge33": [7.41, 5.89, 1.35], "Ge34": [0.74, 2.91, 9.08], "Ge35": [9.13, 7.42, 12.09], "Ge36": [1.94, 11.64, 7.79], "O37": [2.0, 11.35, 3.38], "O38": [0.73, 11.54, 9.04], "O39": [10.75, 7.72, 3.42], "O40": [8.85, 8.56, 10.79], "O41": [8.56, 11.0, 12.35], "O42": [9.99, 7.98, 0.74], "O43": [-0.13, 2.69, 5.87], "O44": [2.2, 10.05, 10.9], "O45": [10.34, 1.03, 12.32], "O46": [4.0, 8.82, 8.98], "O47": [7.2, 0.84, 10.44], "O48": [-0.19, 7.68, 6.62], "O49": [9.27, 7.39, 8.2], "O50": [3.12, 3.36, 11.92], "O51": [4.82, 2.18, 7.36], "O52": [8.93, 3.19, 3.67], "O53": [0.53, 3.16, 10.78], "O54": [8.59, 9.48, 2.59], "O55": [8.43, 6.52, 2.62], "O56": [9.79, 12.65, 6.44], "O57": [5.65, 8.4, 11.22], "O58": [6.99, 0.42, 7.7], "O59": [0.75, 5.27, 5.72], "O60": [0.22, 4.37, 8.26], "O61": [11.0, 10.74, 1.7], "O62": [6.97, 1.68, 2.2], "O63": [11.59, 8.7, 8.89], "O64": [5.23, 5.09, 7.0], "O65": [6.9, 4.88, 4.66], "O66": [10.4, 6.26, 11.86], "O67": [4.81, 5.71, 12.12], "O68": [1.22, 12.79, 6.71], "O69": [9.61, 2.77, 1.06], "O70": [6.83, 8.86, 8.59], "O71": [6.88, 6.09, 9.13], "O72": [2.57, 7.23, 7.22], "O73": [4.83, 6.77, 4.71], "O74": [4.55, 9.16, 6.2], "O75": [8.69, -0.15, 1.33], "O76": [0.0, 0.98, 2.76], "O77": [1.9, 7.39, 4.55], "O78": [6.58, 8.83, 4.34], "O79": [4.05, 9.3, 3.34], "O80": [2.1, 10.03, 7.13], "O81": [0.99, 2.8, 0.84], "O82": [7.37, 2.39, 5.86], "O83": [7.71, 6.5, 12.42], "O84": [2.35, 2.47, 8.58], "O85": [0.73, 8.37, 12.38], "O86": [6.99, 3.35, 8.51], "O87": [9.37, 4.56, 6.12], "O88": [4.39, 1.25, 10.16], "O89": [9.79, 9.9, 6.9], "O90": [6.29, 11.24, 2.87], "O91": [8.56, 11.1, 9.56], "O92": [7.15, 7.08, 6.42], "O93": [11.1, 10.93, 4.53], "O94": [5.89, 3.14, 11.66], "O95": [1.48, 8.75, 2.23], "O96": [4.52, 4.48, 9.6], "O97": [3.01, 10.24, 0.84], "O98": [10.94, 10.61, 10.99], "O99": [3.29, 8.02, 12.79], "O100": [8.21, 11.12, 4.89], "O101": [0.92, 6.08, 1.99], "O102": [5.96, 0.07, 0.0], "O103": [3.44, 12.25, 8.41], "O104": [5.73, 10.94, 10.03], "O105": [7.15, 4.21, 1.62], "O106": [1.58, 5.57, 12.19], "O107": [-0.32, 1.65, 8.48], "O108": [6.05, 6.98, 1.27], "Ti109": [9.43, 3.76, 9.37]}}, "gap_in_hse06_ev": 5.41, "gap_in_r2scan_ev": 4.13, "levels": [{"charges": "+2/+1", "above_valence_edge_in_hse06_ev": 3.86, "below_conduction_edge_in_hse06_ev": 1.55, "above_valence_edge_in_r2scan_ev": 2.8, "notes_on_hse06": ["Here a carrier lies mainly on the film's atoms beyond the defect's first neighbours at charge +2 and +1, in a trap that the film has anyway or that the defect made."]}, {"charges": "+1/0", "above_valence_edge_in_hse06_ev": 2.41, "below_conduction_edge_in_hse06_ev": 3.0, "above_valence_edge_in_r2scan_ev": 1.46, "notes_on_hse06": ["Here a carrier lies mainly on the film's atoms beyond the defect's first neighbours at charge +1 and 0, in a trap that the film has anyway or that the defect made."]}, {"charges": "+2/0", "above_valence_edge_in_hse06_ev": 3.13, "below_conduction_edge_in_hse06_ev": 2.27, "above_valence_edge_in_r2scan_ev": 2.13, "notes_on_hse06": ["Here a carrier lies mainly on the film's atoms beyond the defect's first neighbours at charge +2 and 0, in a trap that the film has anyway or that the defect made."]}], "states_in_hse06": [{"charge": "+2", "unpaired_electrons": 0, "carriers": "some trapped elsewhere in the film", "lowest_of_the_charges_tried_at_fermi_levels": "below 3.13 eV", "formation_energy_in_r2scan_ev": -7.59, "correction_included_in_hse06_ev": 1.59, "bonds_of_the_added_Ti": "O at 1.77, O at 1.78, O at 1.85, O at 1.85 Å", "trapped_pairs": [{"what": "a pair of electrons", "mainly_on": [{"atom": "Ge19", "share": 0.41, "from_the_added_atom_angstrom": 3.1, "bonds": "O at 1.77, O at 2.13 Å"}, {"atom": "O43", "share": 0.2, "from_the_added_atom_angstrom": 3.3, "bonds": "Ge at 1.74, Ge at 1.77 Å"}]}], "unpaired_electrons_tried_in_either_method": [0, 2], "starts": {"HSE06": 2, "r²SCAN": 23}, "largest_force_ev_per_angstrom": 0.017, "relaxed_positions_of_atoms_that_moved_over_0.15_angstrom": {"Ge1": [3.64, 1.45, 8.67], "Ge2": [0.7, 10.43, 10.17], "Ge3": [9.99, 11.67, 5.36], "Ge4": [7.06, 11.74, 9.53], "Ge5": [5.38, 4.05, 8.25], "Ge7": [3.26, 8.74, 7.55], "Ge8": [0.84, 7.19, 3.18], "Ge9": [10.53, 9.31, 7.31], "Ge10": [5.63, 1.24, 11.23], "Ge13": [0.42, 11.75, 3.14], "Ge14": [7.97, 3.52, 5.08], "Ge16": [4.8, 7.27, 12.35], "Ge17": [2.7, 9.82, 2.59], "Ge18": [5.61, 8.8, 9.7], "Ge19": [11.22, 4.26, 4.59], "Ge20": [0.12, 1.54, 6.51], "Ge22": [9.3, 7.9, 2.55], "Ge23": [6.7, 1.87, 7.32], "Ge24": [7.53, 10.28, 3.91], "Ge26": [0.93, 7.16, 6.23], "Ge27": [8.01, 7.45, 7.83], "Ge31": [2.18, 9.08, 12.42], "Ge32": [4.97, 8.6, 4.79], "Ge33": [7.26, 5.92, 1.42], "Ge34": [0.68, 2.76, 9.17], "Ge35": [9.08, 7.49, 12.24], "O37": [2.14, 11.4, 3.1], "O38": [1.12, 11.86, 9.3], "O39": [10.65, 7.22, 3.41], "O40": [8.99, 8.56, 10.86], "O42": [9.85, 8.06, 0.9], "O43": [0.6, 3.1, 5.94], "O44": [2.18, 9.89, 10.88], "O45": [10.19, 1.18, 12.19], "O46": [4.02, 8.46, 9.07], "O47": [6.91, 0.63, 10.21], "O48": [-0.23, 8.44, 6.39], "O49": [8.84, 8.92, 7.46], "O50": [3.2, 3.48, 12.18], "O51": [4.91, 2.33, 7.67], "O53": [0.85, 2.66, 10.88], "O54": [8.79, 9.47, 3.01], "O55": [8.1, 6.65, 2.75], "O56": [10.1, 13.39, 5.69], "O57": [5.58, 8.51, 11.41], "O58": [7.0, 0.22, 7.57], "O59": [-0.04, 5.72, 6.57], "O60": [-0.13, 4.3, 8.93], "O61": [11.13, 10.85, 1.41], "O63": [11.37, 9.12, 8.82], "O64": [5.08, 5.28, 7.1], "O65": [6.68, 4.63, 4.79], "O66": [10.25, 6.22, 12.1], "O67": [5.11, 5.69, 11.69], "O70": [6.74, 7.67, 8.98], "O71": [9.23, 6.25, 8.28], "O72": [2.27, 7.32, 7.32], "O73": [4.95, 6.85, 4.76], "O74": [4.48, 9.09, 6.38], "O76": [0.09, 1.04, 2.57], "O77": [1.64, 6.75, 4.69], "O78": [6.62, 9.08, 4.74], "O79": [4.05, 9.27, 3.5], "O80": [2.13, 10.08, 7.39], "O81": [0.92, 2.94, 0.81], "O82": [7.18, 2.09, 5.69], "O83": [7.59, 6.68, 12.55], "O85": [0.62, 8.3, 12.54], "O86": [7.05, 3.39, 8.21], "O87": [9.31, 4.04, 6.13], "O88": [4.13, 1.17, 10.31], "O89": [10.53, 10.98, 6.87], "O92": [7.38, 6.79, 6.35], "O93": [11.16, 11.08, 4.22], "O94": [5.89, 2.94, 11.57], "O95": [1.32, 8.78, 2.78], "O96": [4.36, 4.18, 9.61], "O97": [3.1, 9.78, 0.9], "O98": [10.99, 10.76, 11.04], "O99": [3.12, 7.62, 12.45], "O100": [8.33, 11.35, 5.01], "O101": [1.12, 5.99, 1.95], "O102": [6.01, -0.13, 0.0], "O103": [3.6, 12.4, 8.23], "O104": [5.86, 10.51, 9.51], "O106": [1.35, 5.49, 11.9], "O107": [-0.32, 1.7, 8.21], "O108": [5.73, 6.74, 1.3], "Ti109": [10.19, 5.01, 7.44]}}, {"charge": "+1", "unpaired_electrons": 1, "carriers": "some trapped elsewhere in the film", "formation_energy_in_r2scan_ev": -4.79, "correction_included_in_hse06_ev": 1.01, "bonds_of_the_added_Ti": "O at 1.77, O at 1.79, O at 1.80, O at 1.96 Å", "atoms_with_most_spin": [{"atom": "Ge19", "spin": 0.57, "from_the_added_atom_angstrom": 3.3, "bonds": "O at 1.74, O at 1.77, O at 1.91 Å"}, {"atom": "O59", "spin": 0.14, "from_the_added_atom_angstrom": 3.1, "bonds": "Ge at 1.76, Ge at 1.77 Å"}, {"atom": "O43", "spin": 0.12, "from_the_added_atom_angstrom": 3.9, "bonds": "Ge at 1.74, Ge at 1.76 Å"}], "trapped_pairs": [{"what": "a pair of electrons", "mainly_on": [{"atom": "Ge5", "share": 0.48, "from_the_added_atom_angstrom": 4.0, "bonds": "O at 1.83, O at 1.98, O at 2.08 Å"}, {"atom": "O64", "share": 0.2, "from_the_added_atom_angstrom": 4.8, "bonds": "Ge at 1.73, Ge at 1.83 Å"}, {"atom": "O96", "share": 0.11, "from_the_added_atom_angstrom": 5.6, "bonds": "Ge at 1.80, Ge at 1.98, Ge at 2.01 Å"}]}], "other_minima": [{"uncorrected_energy_over_this_in_hse06_ev": 0.2, "unpaired_electrons": 1}], "unpaired_electrons_tried_in_either_method": [1, 3], "starts": {"HSE06": 3, "r²SCAN": 19}, "largest_force_ev_per_angstrom": 0.037, "relaxed_positions_of_atoms_that_moved_over_0.15_angstrom": {"Ge1": [3.84, 2.02, 8.87], "Ge2": [0.8, 10.51, 10.06], "Ge3": [9.95, 11.67, 5.39], "Ge4": [7.11, 11.82, 9.58], "Ge5": [5.51, 4.65, 8.61], "Ge6": [7.08, 0.02, 1.45], "Ge7": [3.35, 8.96, 7.48], "Ge8": [0.88, 7.11, 3.24], "Ge9": [10.58, 9.23, 7.23], "Ge10": [5.67, 1.31, 11.26], "Ge11": [5.74, 5.95, 5.9], "Ge12": [4.46, 4.04, 11.38], "Ge13": [0.45, 11.7, 3.21], "Ge14": [7.93, 3.69, 5.12], "Ge16": [4.66, 7.22, 12.29], "Ge17": [2.66, 9.77, 2.54], "Ge18": [5.67, 8.95, 9.78], "Ge19": [11.06, 4.48, 5.24], "Ge20": [0.15, 1.54, 6.54], "Ge21": [9.45, 10.26, 10.9], "Ge22": [9.31, 7.83, 2.61], "Ge23": [7.0, 1.97, 7.53], "Ge24": [7.53, 10.24, 3.94], "Ge26": [1.06, 7.17, 6.29], "Ge27": [7.88, 7.39, 7.99], "Ge29": [0.84, 6.11, 0.26], "Ge31": [2.08, 9.06, 12.37], "Ge33": [7.25, 5.9, 1.34], "Ge34": [0.66, 2.79, 9.21], "Ge35": [9.13, 7.52, 12.3], "Ge36": [2.31, 12.11, 8.03], "O37": [2.16, 11.32, 3.17], "O38": [1.27, 12.06, 9.45], "O39": [10.65, 7.03, 3.4], "O40": [9.26, 8.54, 10.9], "O41": [8.66, 11.06, 12.24], "O42": [9.8, 8.11, 0.97], "O43": [0.58, 3.12, 5.91], "O44": [2.2, 9.75, 10.78], "O45": [10.26, 1.17, 12.25], "O46": [4.4, 8.43, 8.73], "O47": [7.0, 0.72, 10.27], "O48": [0.05, 8.58, 6.3], "O49": [9.05, 8.41, 7.24], "O50": [3.17, 3.51, 12.42], "O51": [5.48, 2.62, 8.19], "O52": [8.77, 3.31, 3.67], "O53": [0.93, 2.64, 10.91], "O54": [8.88, 9.37, 3.24], "O55": [8.03, 6.65, 2.7], "O56": [10.12, 13.37, 5.73], "O57": [5.34, 8.57, 11.43], "O58": [7.15, 0.27, 7.6], "O59": [0.12, 5.77, 6.79], "O60": [-0.38, 4.22, 9.1], "O61": [11.18, 10.82, 1.46], "O63": [11.4, 9.21, 8.76], "O64": [4.8, 4.95, 6.95], "O65": [6.9, 5.05, 4.95], "O66": [10.22, 6.16, 12.31], "O67": [4.87, 5.72, 11.42], "O68": [1.38, 12.83, 6.73], "O70": [7.13, 8.1, 9.37], "O71": [8.69, 5.89, 8.42], "O72": [2.39, 7.5, 7.35], "O74": [4.08, 9.42, 5.98], "O76": [0.15, 1.0, 2.64], "O77": [1.69, 6.67, 4.73], "O78": [6.55, 9.08, 4.74], "O79": [4.14, 9.14, 3.17], "O80": [2.41, 10.37, 7.84], "O81": [0.9, 2.95, 0.88], "O82": [7.11, 2.36, 5.84], "O83": [7.57, 6.78, 12.48], "O84": [2.2, 2.53, 8.4], "O85": [0.53, 8.27, 12.54], "O86": [8.2, 3.0, 8.32], "O87": [9.4, 4.16, 6.12], "O88": [4.14, 1.23, 10.43], "O89": [10.3, 10.9, 6.9], "O90": [6.45, 11.12, 2.89], "O91": [8.61, 10.94, 9.53], "O92": [6.63, 7.12, 6.84], "O93": [11.16, 11.07, 4.3], "O95": [1.3, 8.73, 2.86], "O96": [4.01, 3.87, 9.64], "O97": [2.87, 9.84, 0.81], "O98": [11.1, 10.82, 10.96], "O99": [3.0, 7.6, 12.57], "O100": [8.29, 11.43, 4.95], "O101": [1.22, 5.96, 1.98], "O102": [6.08, -0.07, 0.03], "O103": [3.78, 12.98, 8.28], "O104": [5.8, 10.69, 9.7], "O106": [1.29, 5.46, 11.89], "O107": [-0.37, 1.76, 8.21], "O108": [5.65, 6.56, 1.21], "Ti109": [9.41, 4.31, 8.08]}}, {"charge": "0", "unpaired_electrons": 0, "carriers": "some trapped elsewhere in the film", "lowest_of_the_charges_tried_at_fermi_levels": "above 3.13 eV", "formation_energy_in_r2scan_ev": -3.34, "bonds_of_the_added_Ti": "O at 1.78, O at 1.80, O at 1.82, O at 1.87 Å", "trapped_pairs": [{"what": "a pair of electrons", "mainly_on": [{"atom": "Ge5", "share": 0.48, "from_the_added_atom_angstrom": 4.0, "bonds": "O at 1.83, O at 1.98, O at 2.07 Å"}, {"atom": "O64", "share": 0.2, "from_the_added_atom_angstrom": 4.8, "bonds": "Ge at 1.74, Ge at 1.83 Å"}, {"atom": "O96", "share": 0.11, "from_the_added_atom_angstrom": 5.7, "bonds": "Ge at 1.79, Ge at 1.98, Ge at 2.03 Å"}]}, {"what": "a pair of electrons", "mainly_on": [{"atom": "Ge19", "share": 0.48, "from_the_added_atom_angstrom": 3.5, "bonds": "O at 1.80, O at 1.88, O at 2.28 Å"}, {"atom": "O59", "share": 0.16, "from_the_added_atom_angstrom": 3.0, "bonds": "Ge at 1.72, Ge at 1.88 Å"}, {"atom": "O43", "share": 0.16, "from_the_added_atom_angstrom": 3.7, "bonds": "Ge at 1.71, Ge at 1.80 Å"}]}], "unpaired_electrons_tried_in_either_method": [0, 2, 4], "starts": {"HSE06": 3, "r²SCAN": 20}, "largest_force_ev_per_angstrom": 0.009, "relaxed_positions_of_atoms_that_moved_over_0.15_angstrom": {"Ge1": [3.86, 2.02, 8.87], "Ge2": [0.84, 10.52, 10.08], "Ge3": [9.97, 11.69, 5.41], "Ge4": [7.15, 11.82, 9.58], "Ge5": [5.54, 4.66, 8.63], "Ge7": [3.31, 8.93, 7.5], "Ge8": [0.9, 7.17, 3.29], "Ge9": [10.58, 9.24, 7.26], "Ge10": [5.68, 1.29, 11.26], "Ge11": [5.76, 5.94, 5.87], "Ge12": [4.46, 4.03, 11.4], "Ge13": [0.43, 11.72, 3.21], "Ge14": [7.92, 3.69, 5.11], "Ge16": [4.68, 7.23, 12.31], "Ge17": [2.68, 9.81, 2.53], "Ge18": [5.71, 8.93, 9.76], "Ge19": [11.25, 4.46, 4.92], "Ge20": [0.17, 1.55, 6.58], "Ge21": [9.49, 10.28, 10.89], "Ge22": [9.31, 7.87, 2.6], "Ge23": [7.04, 2.01, 7.53], "Ge24": [7.5, 10.28, 3.97], "Ge26": [1.04, 7.12, 6.35], "Ge27": [7.92, 7.36, 7.99], "Ge29": [0.85, 6.12, 0.32], "Ge31": [2.09, 9.06, 12.4], "Ge32": [4.85, 8.65, 4.69], "Ge34": [0.67, 2.78, 9.19], "Ge35": [9.14, 7.54, 12.3], "Ge36": [2.33, 12.11, 8.06], "O37": [2.15, 11.36, 3.16], "O38": [1.33, 12.08, 9.51], "O39": [10.67, 7.18, 3.43], "O40": [9.28, 8.55, 10.9], "O41": [8.67, 11.06, 12.22], "O42": [9.78, 8.16, 0.95], "O43": [0.63, 3.13, 6.08], "O44": [2.22, 9.72, 10.8], "O45": [10.25, 1.17, 12.25], "O46": [4.46, 8.41, 8.68], "O47": [7.01, 0.71, 10.29], "O48": [0.06, 8.57, 6.37], "O49": [9.02, 8.49, 7.3], "O50": [3.16, 3.52, 12.43], "O51": [5.5, 2.63, 8.22], "O52": [8.69, 3.22, 3.65], "O53": [0.94, 2.67, 10.91], "O54": [8.79, 9.4, 3.21], "O55": [8.09, 6.64, 2.69], "O56": [10.15, 13.38, 5.74], "O57": [5.32, 8.57, 11.41], "O58": [7.18, 0.29, 7.62], "O59": [0.15, 5.7, 6.72], "O60": [-0.36, 4.2, 9.07], "O61": [11.16, 10.83, 1.47], "O63": [11.38, 9.24, 8.81], "O64": [4.82, 4.97, 6.97], "O65": [6.8, 4.98, 4.84], "O66": [10.22, 6.19, 12.36], "O67": [4.88, 5.71, 11.48], "O68": [1.37, 12.78, 6.77], "O70": [7.13, 8.02, 9.38], "O71": [8.76, 5.89, 8.43], "O72": [2.36, 7.49, 7.43], "O73": [4.79, 6.91, 4.81], "O74": [3.98, 9.42, 5.98], "O76": [0.12, 1.01, 2.64], "O77": [1.76, 6.85, 4.76], "O78": [6.5, 9.16, 4.82], "O79": [4.15, 9.18, 3.19], "O80": [2.42, 10.36, 7.94], "O81": [0.88, 2.96, 0.88], "O82": [7.06, 2.37, 5.84], "O83": [7.58, 6.81, 12.47], "O84": [2.22, 2.52, 8.43], "O85": [0.54, 8.28, 12.57], "O86": [8.23, 3.03, 8.31], "O87": [9.32, 4.19, 6.09], "O88": [4.15, 1.22, 10.42], "O89": [10.32, 10.91, 6.92], "O90": [6.41, 11.16, 2.93], "O91": [8.66, 10.97, 9.53], "O92": [6.73, 7.07, 6.77], "O93": [11.14, 11.06, 4.29], "O95": [1.31, 8.77, 2.78], "O96": [4.04, 3.88, 9.67], "O97": [2.91, 9.87, 0.81], "O98": [11.14, 10.82, 10.99], "O99": [3.02, 7.61, 12.62], "O100": [8.3, 11.45, 4.97], "O101": [1.22, 5.99, 2.04], "O102": [6.06, -0.13, 0.01], "O103": [3.81, 12.98, 8.27], "O104": [5.86, 10.67, 9.68], "O105": [7.12, 4.21, 1.47], "O106": [1.3, 5.48, 11.95], "O107": [-0.33, 1.67, 8.27], "O108": [5.69, 6.62, 1.22], "Ti109": [9.46, 4.32, 7.94]}}]}